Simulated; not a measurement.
{"material": "amorphous Si₈₇B₁₃ oxide", "nominal_atomic_percent": {"B": 4.43, "O": 65.93, "Si": 29.64}, "how_its_cells_were_made": "The learned potential PET-MAD-S 1.6 cooled 6 melts of about 99 atoms (starting temperature 4400 to 4500 K) at 120 K/ps, with its pressure corrected to DFT's, to 45% of their starting temperature, and then to 300 K in a few ps. VASP, in r²SCAN+rVV10 without spin, then relaxed each glass's atoms and volume at 0 K. Springs kept the hot anions from pairing. So fast a quench leaves more disorder than a real glass has, and the composition may really crystallise or unmix.", "cell": "Number 5 of 6. One cell's values scatter about the glass's.", "atoms_in_the_cell": {"B": 4, "O": 66, "Si": 30}, "structure": {"method": "A learned potential's quench, last relaxed in r²SCAN+rVV10 by our DFT code.", "cubic_cell_side_angstrom": 11.601, "positions_angstrom": {"B": [[2.45, 3.46, 6.2], [11.41, 2.84, 8.33], [6.54, 5.04, 0.43], [3.51, 8.52, 5.33]], "O": [[2.74, 4.63, 5.56], [6.1, 5.37, 1.69], [8.52, 10.76, 2.07], [4.17, 9.25, 4.4], [3.27, 7.18, 5.14], [0.66, 0.17, 6.48], [7.04, 3.94, 3.69], [2.92, 0.76, 5.75], [6.71, 6.48, 8.23], [10.48, 6.18, 0.07], [7.27, 1.31, 7.31], [7.99, 1.51, 3.18], [9.97, 9.83, 10.65], [8.57, 7.94, 0.37], [1.97, 7.33, 8.07], [4.51, 7.78, 8.18], [6.44, 9.52, 3.25], [11.02, 10.65, 3.68], [1.41, 1.89, 11.38], [8.5, 10.28, 4.61], [0.98, 3.06, 9.03], [10.38, 1.09, 2.2], [10.6, 3.85, 7.87], [10.28, 10.69, 8.14], [10.56, 9.09, 5.69], [9.72, 6.69, 4.76], [2.76, 11.28, 11.07], [9.89, 0.2, 5.89], [5.57, 2.21, 2.44], [6.12, 1.91, 5.05], [5.61, 2.88, 8.98], [3.38, 1.26, 1.41], [2.9, 9.65, 9.03], [11.26, 6.85, 6.91], [1.29, 2.77, 5.86], [4.76, 5.32, 3.96], [10.92, 1.58, 8.16], [1.03, 4.45, 11.27], [8.21, 8.27, 9.44], [7.79, 5.45, 11.59], [8.27, 1.1, 0.52], [3.34, 3.37, 10.33], [10.18, 4.04, 10.35], [7.03, 0.92, 9.88], [9.09, 5.97, 2.21], [5.75, 0.31, 0.6], [1.06, 11.56, 1.59], [4.94, 5.72, 6.54], [0.21, 5.97, 9.39], [9.05, 5.77, 8.78], [2.65, 0.64, 8.54], [3.08, 9.15, 6.46], [0.66, 10.86, 9.72], [11.39, 8.48, 8.96], [4.92, 0.77, 7.3], [6.0, 10.98, 5.44], [7.45, 10.24, 11.11], [3.29, 2.89, 7.14], [8.73, 7.67, 6.98], [7.16, 6.48, 3.91], [4.75, 11.44, 3.09], [0.91, 1.12, 3.91], [5.72, 4.3, 11.21], [8.8, 8.34, 2.98], [8.17, 3.19, 8.87], [4.52, 5.32, 9.11]], "Si": [[0.39, 7.14, 8.32], [7.12, 0.22, 11.33], [3.41, 1.25, 7.24], [10.08, 7.58, 6.07], [9.41, 4.21, 8.93], [10.97, 9.96, 9.4], [6.24, 5.29, 3.3], [2.26, 11.02, 9.56], [6.13, 0.81, 6.23], [4.87, 0.88, 1.85], [5.15, 6.31, 8.02], [8.53, 9.08, 10.81], [6.69, 2.37, 3.61], [8.18, 7.07, 8.37], [3.92, 5.71, 5.29], [7.01, 2.07, 8.75], [8.7, 6.83, 3.52], [0.05, 0.28, 2.82], [10.05, 10.45, 4.98], [5.32, 10.33, 4.1], [8.97, 6.39, 0.64], [1.39, 1.18, 5.44], [1.73, 3.2, 10.48], [4.8, 3.95, 9.92], [3.08, 8.48, 7.94], [11.3, 5.18, 10.7], [8.02, 9.72, 3.19], [8.81, 0.76, 2.0], [2.13, 0.68, 0.58], [10.81, 0.3, 7.22]]}}, "density": {"method": "The volume that VASP's r²SCAN+rVV10 gave after the learned potential's quench.", "known_error": "It was 4% from the measured density (root mean square) in 45 oxide glasses and dense films.", "caution": "Some of these results are doubtful; see the notes after them.", "g_per_cm3": 2.07, "notes_on_the_results": {"caution": ["In this cell, 11% of the volume lies over 2.2 Å from any atom, where another cell of this glass has 3%. Such holes can put the density, the conductivity and the dielectric constants far under a dense film's."]}}, "thermal_conductivity": {"method": "Calculated by the harmonic theory of Allen and Feldman, in r²SCAN+rVV10 without spin, by our plane-wave PAW DFT code. That relaxed the cell's atoms again at its volume, to 0.003 eV/Å, and found its force constants by perturbation theory, at 500 eV and Γ. They were interpolated to 4×4×4 wavevectors, with the long-ranged forces of the Born charges. A mode's diffusivity sums its couplings to the others by the heat flux, and we gave that sum's delta function a Gaussian's standard deviation of 1.5 meV, which is four spacings of the lower half of the modes. The modes have Bose–Einstein statistics, and the structure is frozen at every temperature. Anharmonicity, the long free paths of sound waves, any electrons' heat and a film's interfaces are left out.", "known_error": "It usually reads low, and it failed its check on films. For about 55 bulk oxide glasses at room temperature, it gave a median 0.8 of the measured value, and 0.65 to 1.1 for eight in ten. About a quarter of those were measured as diffusivities, which we multiplied by our own heat capacities. For 19 oxide and nitride films the median was 0.8 too, but that range was 0.5 to 1.6, and it predicted the changes between one laboratory's films no better than assuming none. In–Zn and In–Ga–Zn oxides read 0.45 to 0.75, and no oxide of Hf or Zr could be checked. Other temperatures are nearly unchecked, and the cold values can be much lower still, as Si₃N₄'s was at 100 K.", "at_300_k_w_per_m_k": 0.91, "along_x_y_and_z_at_300_k_w_per_m_k": [0.923, 0.905, 0.902], "by_temperature_w_per_m_k": {"100 K": 0.452, "150 K": 0.63, "200 K": 0.753, "250 K": 0.843, "300 K": 0.91, "400 K": 1.0, "500 K": 1.06, "600 K": 1.1}}, "dielectric_response": {"method": "Perturbation theory in r²SCAN+rVV10 by our DFT code, on a shifted 2×2×2 mesh, with the ions' part from the harmonic modes at Γ. One soft mode can dominate that part in a cell.", "known_error": "These weren't themselves checked against measurements. In 356 oxide cells both constants were a median 2% above those of a method in VASP, whose static constant erred by about 25% against measured oxides. That one was 1.6 to 1.8 times too high for five of nine films with much La or Zr, and only 0.4 to 0.6 of the four highest measured constants, those of Nb₂O₅, SrTa₂O₆, LaLuO₃ and a bismuth borate.", "electronic_dielectric_constant": 2.07, "static_dielectric_constant": 3.61, "mean_born_charges_e": {"B": 2.26, "O": -1.6, "Si": 3.22}}, "run_times": ["r²SCAN+rVV10 relaxation, perturbation theory with a field and Allen–Feldman sums in our DFT code (100 atoms): 829 s on 16 vCPUs (AMD EPYC)."]}